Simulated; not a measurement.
{"formula": "YbHfRh2", "space_group": "P4/mmm", "property": "plasma frequency and Fermi velocity", "method": {"name": "r²SCAN", "program": "The DFT code and BoltzTraP2 26.3.1", "known_error": "In our tests on 28 metals, its plasma frequencies missed the measured ones by 13% in the median and were mostly too high, most of all in the magnets Fe and FeSn, at 1.7 and 2.6 times the measured."}, "notes": ["BoltzTraP2 interpolated the bands from 1575 irreducible k-points. The sums over the Fermi surface are at 300 K, without spin–orbit coupling. The plasma frequency is Drude's, unscreened. All electrons are taken to have one mean free path λ, which isn't calculated. Correlations that make electrons heavier are left out.", "These are the figures of the magnetic order that is given, and can change much with that order.", "The remaining notes are on the crystal's structure and ground state.", "r²SCAN binds trivalent Yb too weakly, by about 0.6 eV for each Yb atom beyond its usual error, and divalent YbCl₂ by 0.4, in our tests against measurement. It also puts Yb's filled 4f levels too high, which narrows the gap of a compound of divalent Yb or closes it."], "caution": "The crystal's structure or ground state is in some doubt; see the notes after the results.", "structure": {"cell": {"a": 3.246, "c": 6.939}, "sites": [["Yb", "1a", 0, 0, 0], ["Hf", "1b", 0, 0, 0.5], ["Rh", "2h", 0.5, 0.5, 0.2795]], "relaxed_in": "r²SCAN", "starting_structure": "a guess, made by putting other elements into another crystal's structure, and relaxing or resizing it with learned potentials"}, "values": {"plasma_frequency_eV": 3.77, "rms_fermi_velocity_1e5_m_per_s": 2.56, "resistivity_times_mean_free_path_1e-16_ohm_m2": 14.9, "lowest_plasma_frequency_eV": 3.52, "highest_plasma_frequency_eV": 4.24, "resistivity_times_mean_free_path_along_best_axis_1e-16_ohm_m2": 12.7, "resistivity_times_mean_free_path_along_worst_axis_1e-16_ohm_m2": 16.3, "spin_polarisation_of_current_percent": 42}, "ground_state": {"method": "r²SCAN", "program": "dft", "energy_above_hull_meV_per_atom": 0, "magnetic_order": "ferromagnetic", "kind_of_order_is_decided_in_this_method": false}, "notes_on_the_results": {"notes": ["The plasma frequency is 3.52 eV in the ab plane and 4.24 along c, with a root mean square of 3.77.", "The resistivity times λ is 16.3 × 10⁻¹⁶ Ω m² in the ab plane and 12.7 along c, with a harmonic mean of 14.9.", "The mean plasma frequency is 3.18 eV for the majority spin and 2.03 eV for the minority spin, which add in squares. In these sums the two spins have 0.22 and 1.29 states per eV and atom, with root-mean-square velocities of 5.62 and 1.50 × 10⁵ m/s. With one relaxation time, the current's spin polarisation is 42%, in favour of the majority spin.", "The remaining notes are on the crystal's structure and ground state.", "The magnetic order is undecided, since the lowest states are too close to rank with confidence. DFT often gives a metal weak moments that the real one lacks, so this one's may not be real.", "Spin–orbit coupling takes the ground state's density of states at the Fermi level from 1.29 to 1.67 per eV per atom. So large a change may come from a sharp peak, and is then unreliable.", "Spin–orbit coupling takes the ground state's largest spin moment from 0.35 to 0.22 μB."]}, "run_times": {"this_property": ["r²SCAN single point with band energies, 8 runs (4 atoms, 2,800 k-points, spin-polarised): from 55 s (bands at 320 k-points) to 3.6 min (bands at 105 k-points) on 16 vCPUs (Intel Xeon), summing to 16 min.", "BoltzTraP2, band interpolation and Boltzmann transport, 4 runs (4 atoms, 13 bands): from 22 s (105 irreducible k-points) to 33 s (1,575 irreducible k-points) on 4 vCPUs (Intel Xeon), summing to 1.7 min.", "Together these used 4.3 vCPU-hours."]}}